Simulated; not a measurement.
{"material": "amorphous Fe₇₀B₂₄W₆", "nominal_atomic_percent": {"B": 24.0, "Fe": 70.0, "W": 6.0}, "how_its_cells_were_made": "The learned potential PET-OMat-S 1.0 cooled 4 melts of about 100 atoms (starting temperature 2200 to 2600 K) at 61 to 71 K/ps, with its pressure corrected to DFT's, to 45% of their starting temperature, and then to 300 K in a few ps. VASP, in r²SCAN at one k-point, with collinear spin from a ferromagnetic start, then relaxed each glass's atoms and volume at 0 K. So fast a quench leaves more disorder than a real glass has, and the composition may really crystallise or unmix.", "cell": "Number 2 of 4. One cell's values scatter about the glass's.", "atoms_in_the_cell": {"B": 24, "Fe": 70, "W": 6}, "structure": {"method": "A learned potential's quench, relaxed in r²SCAN by VASP.", "cubic_cell_side_angstrom": 10.185, "positions_angstrom": {"B": [[1.79, 4.57, 9.03], [4.84, 5.47, 4.25], [4.26, 9.33, 5.59], [0.4, 4.2, 5.27], [9.71, 0.36, 3.52], [9.54, 7.06, 7.82], [3.76, 5.75, 7.11], [2.22, 3.2, 7.95], [0.25, 1.84, 9.76], [7.6, 5.47, 6.01], [2.37, 7.32, 3.52], [6.82, 6.59, 9.9], [0.65, 9.57, 7.79], [3.37, 1.76, 3.31], [7.44, 2.34, 7.83], [4.31, 8.13, 8.91], [8.14, 9.56, 6.05], [5.01, 8.06, 2.06], [6.44, 1.19, 1.1], [0.06, 5.98, 1.07], [3.6, 0.92, 9.47], [0.5, 8.05, 8.8], [7.56, 5.31, 2.7], [1.21, 6.69, 2.35]], "Fe": [[1.61, 0.85, 3.98], [6.02, 2.07, 6.24], [1.73, 1.15, 8.48], [6.5, 8.17, 6.45], [9.69, 5.34, 6.79], [7.59, 10.07, 10.03], [0.1, 9.72, 5.53], [10.08, 2.57, 4.04], [8.3, 4.05, 8.71], [2.12, 5.45, 0.7], [3.92, 9.78, 3.14], [2.42, 8.65, 4.91], [1.84, 4.88, 6.81], [6.37, 9.62, 2.51], [8.03, 1.25, 2.47], [8.28, 8.95, 3.96], [9.1, 9.33, 1.68], [3.11, 6.21, 5.24], [0.82, 7.89, 0.65], [2.36, 2.76, 10.04], [1.13, 7.64, 6.8], [3.8, 7.84, 6.9], [0.2, 5.85, 9.14], [0.28, 3.34, 8.28], [8.25, 5.3, 0.71], [2.34, 10.09, 6.64], [3.87, 4.4, 8.65], [1.09, 2.24, 6.19], [4.63, 10.04, 7.73], [6.62, 4.11, 4.46], [5.58, 5.7, 2.35], [5.85, 1.67, 3.48], [0.81, 8.8, 3.08], [4.61, 6.71, 0.39], [4.42, 3.6, 3.37], [8.68, 3.55, 2.42], [6.09, 10.02, 5.02], [8.63, 3.35, 6.21], [8.38, 2.23, 0.13], [7.67, 6.27, 7.98], [2.46, 9.06, 9.04], [5.26, 6.4, 8.33], [8.77, 7.59, 9.93], [8.84, 7.4, 5.75], [9.19, 6.9, 2.69], [2.26, 3.56, 4.5], [2.63, 6.64, 8.81], [10.18, 9.93, 9.78], [6.27, 4.12, 7.3], [4.24, 3.99, 5.9], [0.15, 1.44, 1.69], [4.18, 4.23, 0.91], [0.82, 6.34, 4.63], [3.85, 2.14, 7.65], [6.43, 3.36, 1.67], [8.85, 5.06, 4.4], [5.57, 6.05, 6.04], [6.96, 0.3, 7.56], [2.12, 0.2, 0.95], [4.73, 7.69, 4.14], [0.17, 3.86, 0.44], [7.0, 6.72, 4.18], [0.58, 4.71, 2.79], [3.06, 5.5, 2.9], [6.43, 8.36, 8.94], [7.04, 7.51, 1.59], [6.15, 4.65, 9.81], [8.82, 8.86, 7.84], [2.95, 7.94, 1.62], [2.1, 2.98, 2.17]], "W": [[3.88, 1.34, 5.33], [9.35, 1.16, 7.7], [8.16, 1.3, 4.97], [4.87, 9.55, 0.37], [4.27, 1.75, 1.35], [5.73, 2.12, 9.29]]}}, "density": {"method": "The volume that VASP's r²SCAN gave after the learned potential's quench.", "known_error": "Against 31 measured amorphous metals it was 3% high on average, and its root-mean-square error in a change was 9%.", "g_per_cm3": 8.28}}